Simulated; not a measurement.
{"formula": "Rb5RuO4F2", "space_group": "Amm2", "property": "Mössbauer parameters", "of": {"nucleus": "99Ru"}, "method": {"name": "r²SCAN", "program": "dft", "known_error": "In our tests its isomer shifts missed 11 measured ones by 0.06 mm/s on average, of a range of 1.9."}, "notes": ["The parameters are for atoms at rest. Velocities are for the γ ray of 89.4 keV. The coupling is eQVzz, for the excited level's tabulated quadrupole moment Q of +231 mb (Stone, IAEA, INDC(NDS)-0833, 2021).", "The hyperfine field rests on the calculated magnetic order, leaves out its orbital and dipolar parts, which can be as large, and isn't given as a value. In our tests on two oxides, with parallel spins, it was 0.9 and 2.9 times the measured one.", "The isomer shift is against Ru metal, from the density at the nucleus by a straight line that is fitted to the measured shifts of 11 sites. Four of those are complex ions, which we calculated in salts of our own choice. We haven't compared this nucleus's calculated couplings with measured ones.", "The gradients are those of the magnetic state, whose order, uneven filling of the orbitals or slight distortion can give a site a gradient or an asymmetry that the structure's symmetry forbids.", "The gradient at Ru depends on how its open d shell is filled, which spin–orbit coupling, left out here, can change. In our tests on four salts of Fe with nearly degenerate d orbitals, the splittings were mostly 1.6 to 3 times too large.", "The remaining notes are on the crystal's structure and ground state.", "r²SCAN can choose the wrong magnetic order, or give one to a crystal that really has none."], "caution": "The crystal's structure or ground state is in some doubt; see the notes after the results.", "structure": {"cell": {"a": 8.058, "b": 9.935, "c": 6.645}, "sites": [["Rb", "2a", 0, 0, 0], ["Rb", "8f", 0.2628, 0.1871, 0.4815], ["Ru", "2b", 0.5, 0, 0.982], ["O", "4c", 0.3192, 0, 0.1491], ["O", "4e", 0.5, 0.142, 0.8055], ["F", "4d", 0, 0.2204, 0.7419]], "relaxed_in": "r²SCAN", "starting_structure": "a calculated one from the Alexandria database"}, "values": {"sites": {"Ru": {"isomer_shift_mm_per_s": 0.1, "quadrupole_coupling_mm_per_s": 1.23, "Vzz_1e21_V_per_m2": 15.8, "asymmetry": 0.11, "Vzz_axis": "along c", "contact_hyperfine_field_T": null}}}, "ground_state": {"method": "r²SCAN", "program": "dft", "energy_above_hull_meV_per_atom": 49, "magnetic_order": "antiferromagnetic", "kind_of_order_is_decided_in_this_method": false}, "notes_on_the_results": {"notes": ["At Ru the calculation gives a contact hyperfine field of size 12.2 T.", "By Löwdin's projections, Ru's d orbitals hold 6.17 electrons, and dxy + dx²−y² − (dxz + dyz)/2 − dz² is +0.52, with z along the axis of Vzz. These counts move charge from anions to cations, so they compare only between sites with like neighbours, and to about 0.03 electron. A positive imbalance makes Vzz more positive, but uneven p orbitals, which aren't counted, often outweigh it.", "The remaining notes are on the crystal's structure and ground state.", "The magnetic order is undecided, since the lowest states are too close to rank with confidence.", "Without a U, the gap in r²SCAN of a compound with moments on an open d shell can be several times too narrow.", "The ground state leaves out spin–orbit coupling, which is strong on Ru, and can change or remove the moments, and with them the order and any gap."]}, "run_times": {"this_property": ["r²SCAN single point with electric field gradients (24 atoms, 72 k-points, spin-polarised): 78 s on 16 vCPUs (Intel Xeon).", "r²SCAN single point (24 atoms, 72 k-points, spin-polarised): 70 s on 16 vCPUs (Intel Xeon).", "Together these used 39 vCPU-minutes."]}}